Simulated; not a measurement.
{"formula": "Na3Tm2BiS6", "space_group": "C2/m", "property": "effective masses", "method": {"name": "r²SCAN without spin–orbit coupling or phonons, as the bare bands' conductivity masses, averaged over each edge's carriers at 300 K", "program": "Our DFT code and BoltzTraP2 26.3.1", "known_error": "Without spin–orbit coupling, masses in compounds of Tl, Pb, Bi, Po or At can be far off, and in our tests on two lead chalcogenides were about four times the measured ones or more."}, "notes": ["A carrier's mass is the harmonic mean over directions.", "The distance to the next band is the least at one k-point, among the states within 0.1 eV of the edge.", "Spin–orbit coupling on its heavy atoms can change the masses markedly.", "Real 4f levels, which are left out, can lie within the gap, and then take the place of a band edge.", "Coordinates of k are in the reciprocal axes of the conventional cell.", "The remaining notes are on the crystal's structure and ground state.", "Tm is calculated as trivalent, with its 4f electrons held in the core, so their moment and levels are left out. Its PAW file is pslibrary's, regenerated with an added f projector that was set by agreement with VASP.", "Tm's empty 4f level may really lie below the conduction band, and narrow the gap.", "Without spin–orbit coupling, the gap in r²SCAN of a compound of Pb, Bi or Po can be far wider than the real one, as it is in PbTe and Bi₂Te₃.", "With spin–orbit coupling a gap in r²SCAN is usually too narrow, so it needn't be nearer the real one than the gap without.", "The ground state's values with spin–orbit coupling are our DFT code's without it, plus the changes that VASP finds in r²SCAN, since our DFT code can't add it with our PAW files that hold 4f electrons in the core."], "caution": "The crystal's structure or ground state is in some doubt; see the notes after the results.", "structure": {"cell": {"a": 6.868, "b": 11.896, "c": 7.016, "beta": 109.08}, "sites": [["Na", "2a", 0, 0, 0], ["Na", "4g", 0, 0.3368, 0], ["Tm", "4h", 0, 0.1671, 0.5], ["Bi", "2d", 0, 0.5, 0.5], ["S", "4i", 0.2318, 0, 0.7288], ["S", "8j", 0.2487, 0.3278, 0.7287]], "relaxed_in": "r²SCAN", "starting_structure": "a calculated one from the Alexandria database"}, "values": {"electron_mass_mₑ": 0.75, "electron_masses_by_direction_mₑ": {"at 5° from [101]": 0.64, "along b": 0.7, "at 6° from [10−1]": 1.0}, "electron_density_of_states_mass_mₑ": 1.2, "effective_density_of_conduction_states_at_300_K_per_cm3": 3.2e+19, "conduction_bottom_at": "zone-boundary point k = (0, 1, 0)", "distance_to_the_next_conduction_band_eV": 0.24, "hole_mass_mₑ": 1.4, "hole_masses_by_direction_mₑ": {"along a": 0.93, "along b": 1.2, "normal to the ab plane": 7.3}, "hole_density_of_states_mass_mₑ": 5.4, "effective_density_of_valence_states_at_300_K_per_cm3": 3.1e+20, "valence_top_at": "near k = (0.22, 0.17, 0.19)", "distance_to_the_next_valence_band_eV": 0.29}, "ground_state": {"method": "r²SCAN", "program": "our DFT code", "energy_above_hull_meV_per_atom": 1, "magnetic_order_without_4f_moments": "none"}, "notes_on_the_results": {"notes": ["The remaining notes are on the crystal's structure and ground state.", "The ground state's band edges weren't searched for again with spin–orbit coupling, so its gap with that may be too wide."]}, "run_times": {"this_property": ["Our DFT code, r²SCAN single point with band energies, 5 runs (12 atoms, 36 k-points): from 9 s (bands at 64 k-points) to 37 s (bands at 320 k-points) on 16 vCPUs (Intel Xeon), summing to 96 s.", "Our DFT code, r²SCAN single point with band energies, 2 runs (12 atoms, 36 k-points): 14 s (bands at 1 k-point) and 18 s (bands at 15 k-points) on 4 vCPUs (Intel Xeon).", "BoltzTraP2, band interpolation and Boltzmann transport (12 atoms, 8 bands, 597 irreducible k-points): 27 s on 4 vCPUs (AMD EPYC).", "Together these used 30 vCPU-minutes."]}}